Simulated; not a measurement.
{"formula": "ZrBi", "space_group": "P4/nmm", "property": "optical response and colour of a metal", "method": {"name": "r²SCAN+rVV10", "program": "dft", "known_error": "In our tests on 21 metals, its reflectance near 633 nm missed the measured one by 4 percentage points in the median, but by 19 to 28 in copper, TiN and AuAl₂, and in an earlier test by 38 in VN."}, "notes": ["The spectrum is that of independent particles, without local fields or spin–orbit coupling. The free electrons' damping isn't calculated, but taken as 0.1 eV. The transitions between bands are smeared by 0.1 eV, and their lifetimes, which would smooth peaks and dips, are left out.", "A reflectance is a flat surface's at normal incidence, and the colour is that of its mirror reflection in daylight. They and ε are means over polarisations. The film is free-standing and has that mean ε, and the sunlight is AM1.5G. The sphere is far smaller than the wavelength, and a value for a range is a mean over photon energy.", "The lowest plasmon is taken as the first energy at which ε₁ rises through zero with an ε₂ under 2, or under 5 if that zero is sharp. The strongest peak of energy loss can lie far higher. Over 8 eV ε₁ often grazes zero, so the plasmon can be many eV wide, and another zero could have counted. Its energy hasn't been tested against measurement."], "structure": {"origin_choice": 2, "cell": {"a": 3.991, "c": 6.373}, "sites": [["Zr", "2c", 0.25, 0.25, 0.1551], ["Bi", "2c", 0.25, 0.25, 0.6798]], "relaxed_in": "r²SCAN+rVV10", "starting_structure": "a calculated one from the Alexandria database"}, "values": {"unscreened_plasma_energy_of_free_electrons_eV": 4.48, "least_unscreened_plasma_energy_over_polarisations_eV": 2.54, "polarisation_of_plasmon_and_onset": "across c", "lowest_plasmon_eV": 16.49, "interband_onset_eV": null, "reflectance_percent": {"450 nm": 50, "550 nm": 53, "633 nm": 52, "650 nm": 52}, "permittivity_at_633_nm": {"ε1": 8.4, "ε2": 23}, "interband_ε2": {"0.5 eV": 18, "0.75 eV": 22, "1 eV": 18, "1.25 eV": 15, "1.5 eV": 15, "2 eV": 23, "3 eV": 15, "5 eV": 13}, "colour_CIELAB": {"L*": 78, "a*": -2, "b*": 2, "C*": 3}, "sunlight_absorbed_by_an_opaque_piece_percent": 47, "daylight_through_a_10_nm_film_percent": 20, "width_of_hyperbolic_range_eV": 0.06, "absorption_of_a_small_sphere_in_water_um2_per_um3": {"400 to 700 nm": 13, "700 to 1350 nm": 5.6}, "mean_interband_ε2_from_800_to_2500_nm": 18}, "ground_state": {"method": "r²SCAN+rVV10", "program": "dft", "energy_above_hull_meV_per_atom": 54, "magnetic_order": "none"}, "notes_on_the_results": {"notes": ["The free electrons' plasma energy is 4.48 eV (5.2 across c and 2.5 along c). The plasmon is given for light polarised across c, where the crystal conducts best. That polarisation's ε₁ first rises through zero at 1.33 eV, but with an ε₂ of 15 that is too damped to count as a plasmon. The lowest zero that is sharp, or has little loss, is the plasmon at 16.49 eV.", "Up to 8 eV, the mean ε₂ of the transitions between bands has local peaks of 23 at 0.7 eV and 23 at 2.0 eV. For light polarised across c, the ε₂ of the transitions between bands is already over 1 at 0.3 eV, the lowest energy that is looked at, so no onset is given. A clear window, in which it stays under 1 just above the plasmon, is looked for only where the plasmon lies under 5 eV.", "At 633 nm, depending on the polarisation, it reflects 52% across c and 54% along c, a contrast of 2 points.", "Between 0.5 and 5 eV, a small sphere of it in water absorbs with its most prominent peak at 1.36 eV, where its cross-section for each volume is 6.8 μm² per μm³ and ε is 0.91 + 15i for the polarisation that absorbs most. By 5 eV that cross-section has risen further, to 41. The sphere's plasmon needs ε₁ near −3.5 and a small ε₂.", "From 0.56 eV to 0.62 eV the crystal is hyperbolic: ε₁ is negative for one polarisation and positive for another, and in both larger in size than ε₂. The loss matters least at 0.59 eV, where ε is −44 + 40i across c and 15 + 14i along c. Its lower end is set by the positive ε₁, and just beyond it ε is 13 + 14i along c. Its upper end is set by the negative ε₁, and just beyond it ε is −38 + 39i across c.", "The remaining notes are on the crystal's structure and ground state.", "The crystal lies 54 meV per atom above another structure of this formula, a measured one (COD 8100032) in space group Cmcm."]}, "run_times": {"this_property": ["r²SCAN+rVV10 single point with independent-particle optics (4 atoms, 576 k-points, 67 bands, k·p interpolation between the k-points): 60 s on 4 vCPUs (Intel Xeon)."]}}